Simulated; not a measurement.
{"material": "amorphous SiO₂/largely crystalline HfO₂ with an oxide layer of Mo, at 3.6×10¹⁴ cations/cm²", "family": "thinner and thicker dipole layers between amorphous silica and largely crystalline hafnia", "design": {"dopant": "Mo", "codopant": null, "share": 50, "cations": 4}, "added_cations_1e14_per_cm2": {"Mo": 3.63}, "method": "Learned potentials made this structure. NEP89 quenched the two films, and PET-MAD relaxed them, and then, with every mass set to 25 u, melted the middle of the stack at 5000 K, held it at 3200 K for 4.5 ps, cooled it to 1400 K in 9 ps and then to 100 K, and relaxed it. r²SCAN at 500 eV (PAW, Γ point, dipole correction) then relaxed it for up to 12 steps, towards 0.12 eV/Å. Atoms tagged 0 stayed where the potentials put them, and those tagged 2 moved as one body. The undoped stacks' and crystalline oxides' values were calculated beforehand in the DFT code, with the same PAW files. A threshold shift is the vacuum step of a blank, which is the same stack with a layer of HfO₂, less this stack's. The blank's layer has as many cations as this one. What HSE06 adds to the blank is taken from a blank with eight. No cell was tested for whether bonds still join the silica to the hafnia.", "check_against_measurements": "At this dose the method failed its check. With La, Al and Y, mean shifts from the blank were 0.165 V off, where predicting no shift gives 0.166, though the three came out in the measured order. From the stack with no layer, which wasn't the check's zero, they were 0.05 V off. The measured values were interpolated or scaled from other doses, and the other elements and quantities are unchecked at this one. No measured shift was compared for Mo.", "limits": "There is no silicon channel, gate metal or fixed charge, and the layer was put at the interface by hand. The potentials have no explicit long-range electrostatics. PET-MAD's energies favour large dipoles more than r²SCAN's do, so it probably exaggerates differences between layers. The slab's free faces can set its gap. The melt's height is fixed by an assumed volume for each oxide, which the added thickness mostly repeats.", "note": "This is one small glass. Its step scatters from glass to glass by 0.6 to 1.2 V, depending on the layer, so only the mean of many is a prediction. A state's shares are as the DFT code divides it among the atoms, and another division would give other shares.", "zero_of_the_shifts": "The blank only adds HfO₂ to HfO₂, which should shift nothing, yet its vacuum step lies 0.21 ± 0.05 V from that of the stack with no layer, for an unknown cause. So the zero of these shifts is unsure by about that much, and those from the blank were mostly more negative than the measured ones. This layer's mean shift is negative from the blank and positive from the stack with no layer, so the calculation doesn't show which way it moves a threshold.", "r2SCAN": {"vacuum_step_hafnia_less_silica_eV": -0.531, "slab_gap_eV": 2.055, "highest_filled_state_shares": {"O": 0.95, "Si": 0.0, "Hf": 0.05, "Mo": 0.0}, "lowest_empty_state_shares": {"O": 0.37, "Si": 0.0, "Hf": 0.04, "Mo": 0.59}, "threshold_shift_V": -1.307, "largest_force_left_eV_per_angstrom": 0.066, "dopants": {"Mo": {"effective_coordination_number": 4.11, "oxygen_bond_angstrom": 1.798, "share_of_its_oxygens_on_Si": 0.29, "share_of_its_oxygens_on_Hf": 0.47}}, "Si_O_Si_bridges": 44, "oxygens_on_one_Si": 8, "O_O_bonds": 0}, "structure_from_the_learned_potentials": {"cell_angstrom": [10.5, 10.5, 29.0], "elements": "O Si Si O O Si Si O O Si O O O O O O Si Si O O O O O Si O O O O O Si O O Si Si Si O O O O O Si O Si O O Si O Si O O O O O O Si Si Si O Si O Si O O O O O Si Si Si O O O O O O O Hf O O Hf Hf O Hf O Hf O O Hf O O O Hf O O Hf O Hf O O Hf O O O O Hf O O O Hf Hf O O O Hf O Hf O Hf O O O Hf O Hf O Hf O O O Hf O O Hf O O Hf O Hf O O O Hf O O Mo O O Mo Mo O O O Mo O O O O O O O", "tags": "0111011010010010000011001111000001011000110100110100011000110100110110001221211212112121121222211112112222122112222121112112211212111221221121221111111111111111", "positions_angstrom": [[3.617, 1.126, 7.503], [0.129, 0.817, 11.749], [7.836, 0.79, 11.776], [7.902, 1.07, 10.183], [2.63, 7.328, 5.677], [6.659, 5.461, 11.995], [3.061, 1.257, 11.576], [6.095, 4.151, 5.914], [6.647, 6.4, 13.289], [1.507, 3.139, 6.299], [9.418, 0.23, 6.13], [1.33, 7.972, 9.835], [2.141, 4.634, 6.06], [0.182, 6.115, 6.122], [5.995, 2.868, 10.281], [10.441, 2.784, 5.967], [6.279, 2.517, 6.104], [1.749, 6.162, 6.453], [7.219, 9.412, 6.982], [8.988, 1.961, 8.053], [3.798, 10.411, 12.083], [0.035, 9.716, 11.981], [2.459, 2.173, 5.403], [8.832, 9.543, 7.083], [5.854, 4.158, 12.471], [4.4, 8.181, 11.17], [9.421, 7.612, 11.049], [0.989, 7.746, 15.152], [9.32, 8.074, 6.687], [2.61, 7.685, 8.772], [4.846, 8.746, 6.443], [6.202, 2.205, 7.703], [6.778, 5.261, 6.904], [9.198, 8.811, 12.167], [9.443, 6.507, 7.058], [0.009, 1.17, 10.159], [6.555, 1.534, 12.412], [1.699, 2.822, 7.894], [9.465, 6.393, 8.69], [7.808, 2.2, 5.652], [2.502, 8.196, 14.832], [6.073, 6.223, 10.692], [3.26, 8.761, 6.22], [0.479, 5.626, 10.675], [5.09, 1.649, 5.387], [9.194, 1.832, 6.428], [2.931, 1.492, 9.964], [3.986, 8.875, 12.571], [9.324, 9.931, 8.582], [8.17, 4.927, 11.618], [3.969, 6.852, 9.086], [2.619, 8.9, 7.698], [6.53, 4.688, 8.404], [2.584, 8.338, 13.196], [5.593, 2.714, 11.831], [3.077, 2.262, 8.53], [6.088, 8.315, 7.35], [6.265, 6.781, 6.859], [10.47, 7.014, 9.913], [1.577, 1.328, 12.233], [3.602, 1.123, 5.872], [4.035, 2.434, 12.105], [8.343, 5.433, 6.559], [1.749, 6.509, 8.06], [7.84, 9.668, 11.859], [10.048, 6.042, 13.527], [5.746, 3.326, 8.781], [9.2, 0.915, 9.246], [5.188, 7.396, 10.031], [5.972, 8.356, 8.982], [3.092, 10.142, 5.37], [4.138, 3.494, 8.63], [1.054, 2.764, 19.896], [0.317, 7.98, 21.607], [0.366, 9.731, 23.562], [7.016, 2.594, 16.208], [1.731, 9.729, 22.087], [1.12, 4.401, 15.088], [9.829, 2.601, 16.026], [6.98, 2.722, 22.105], [5.09, 8.317, 19.457], [5.569, 0.977, 21.617], [5.439, 4.583, 19.467], [4.359, 10.325, 19.03], [9.572, 4.473, 23.197], [1.22, 7.582, 17.799], [8.424, 9.727, 23.627], [0.328, 8.005, 19.438], [9.566, 9.616, 19.173], [8.092, 4.472, 21.818], [4.317, 6.369, 19.636], [6.98, 6.223, 22.105], [3.167, 9.727, 23.621], [8.426, 6.227, 23.627], [1.731, 2.728, 22.084], [9.228, 1.633, 18.436], [2.857, 6.436, 18.14], [6.896, 0.667, 17.862], [0.054, 3.577, 12.526], [6.983, 9.724, 22.1], [6.79, 2.86, 20.079], [3.794, 8.207, 17.916], [5.61, 2.723, 23.577], [5.565, 4.472, 21.619], [1.73, 6.229, 22.087], [2.846, 7.98, 21.803], [6.959, 5.889, 19.96], [8.095, 7.974, 21.813], [9.57, 7.975, 23.197], [5.817, 1.184, 19.504], [1.6, 6.157, 19.916], [5.566, 7.968, 21.618], [8.425, 2.722, 23.63], [9.572, 0.976, 23.196], [5.611, 6.221, 23.578], [3.292, 0.039, 17.224], [0.315, 4.478, 21.605], [7.905, 9.393, 18.132], [6.648, 7.837, 18.328], [6.461, 4.727, 17.723], [0.367, 2.728, 23.562], [0.169, 4.616, 19.516], [8.835, 7.831, 17.083], [4.313, 4.476, 23.199], [5.61, 9.725, 23.568], [9.631, 7.429, 15.243], [1.491, 9.679, 20.02], [2.849, 0.977, 21.801], [8.606, 0.012, 16.229], [4.314, 7.976, 23.199], [5.057, 8.398, 13.695], [9.207, 4.304, 18.188], [0.454, 0.85, 19.39], [2.844, 4.481, 21.803], [0.366, 6.227, 23.563], [7.951, 6.036, 18.186], [0.32, 0.982, 21.605], [4.315, 0.975, 23.197], [9.241, 5.518, 15.941], [3.864, 4.801, 17.555], [8.097, 0.975, 21.81], [5.0, 3.405, 16.68], [3.168, 2.728, 23.614], [3.168, 6.23, 23.618], [9.944, 5.073, 12.106], [6.437, 7.177, 15.89], [3.537, 6.996, 15.323], [0.012, 4.28, 16.344], [8.382, 1.644, 16.844], [8.973, 8.386, 13.695], [4.798, 2.727, 18.647], [5.145, 4.936, 15.085], [5.357, 6.678, 14.704], [9.511, 6.44, 19.503], [4.117, 1.64, 16.378], [9.231, 1.346, 12.446], [2.858, 9.57, 15.564], [1.188, 4.743, 17.689], [1.58, 0.734, 17.804], [6.761, 9.747, 19.967]]}, "structure_after_r2SCAN": {"cell_angstrom": [10.5, 10.5, 29.0], "elements": "O Si Si O O Si Si O O Si O O O O O O Si Si O O O O O Si O O O O O Si O O Si Si Si O O O O O Si O Si O O Si O Si O O O O O O Si Si Si O Si O Si O O O O O Si Si Si O O O O O O O Hf O O Hf Hf O Hf O Hf O O Hf O O O Hf O O Hf O Hf O O Hf O O O O Hf O O O Hf Hf O O O Hf O Hf O Hf O O O Hf O Hf O Hf O O O Hf O O Hf O O Hf O Hf O O O Hf O O Mo O O Mo Mo O O O Mo O O O O O O O", "tags": "0111011010010010000011001111000001011000110100110100011000110100110110001221211212112121121222211112112222122112222121112112211212111221221121221111111111111111", "positions_angstrom": [[3.617, 1.126, 7.503], [0.218, 0.868, 11.708], [7.914, 0.872, 11.788], [7.955, 1.134, 10.192], [2.63, 7.328, 5.677], [6.75, 5.548, 12.01], [3.151, 1.333, 11.569], [6.095, 4.151, 5.914], [6.773, 6.602, 13.207], [1.507, 3.139, 6.299], [9.418, 0.23, 6.13], [1.339, 7.972, 9.833], [2.141, 4.634, 6.06], [0.182, 6.115, 6.122], [6.022, 2.925, 10.294], [10.441, 2.784, 5.967], [6.279, 2.517, 6.104], [1.749, 6.162, 6.453], [7.219, 9.412, 6.982], [8.988, 1.961, 8.053], [3.98, 10.504, 11.956], [0.116, 9.766, 11.898], [2.459, 2.173, 5.403], [8.832, 9.543, 7.083], [5.934, 4.252, 12.506], [4.463, 8.149, 11.228], [9.447, 7.654, 11.05], [1.356, 8.167, 15.302], [9.32, 8.074, 6.687], [2.61, 7.685, 8.772], [4.846, 8.746, 6.443], [6.202, 2.205, 7.703], [6.778, 5.261, 6.904], [9.272, 8.886, 12.143], [9.443, 6.507, 7.058], [0.068, 1.208, 10.115], [6.646, 1.638, 12.431], [1.699, 2.822, 7.894], [9.465, 6.393, 8.69], [7.808, 2.2, 5.652], [2.89, 8.601, 15.031], [6.124, 6.217, 10.665], [3.26, 8.761, 6.22], [0.494, 5.636, 10.674], [5.09, 1.649, 5.387], [9.194, 1.832, 6.428], [2.964, 1.532, 9.967], [4.209, 9.024, 12.574], [9.324, 9.931, 8.582], [8.278, 5.01, 11.735], [3.969, 6.852, 9.086], [2.619, 8.9, 7.698], [6.53, 4.688, 8.404], [2.88, 8.598, 13.38], [5.659, 2.806, 11.859], [3.077, 2.262, 8.53], [6.088, 8.315, 7.35], [6.265, 6.781, 6.859], [10.472, 7.017, 9.914], [1.664, 1.36, 12.219], [3.602, 1.123, 5.872], [4.094, 2.527, 12.12], [8.343, 5.433, 6.559], [1.749, 6.509, 8.06], [7.914, 9.748, 11.856], [10.292, 6.28, 13.518], [5.746, 3.326, 8.781], [9.235, 0.925, 9.244], [5.204, 7.385, 10.038], [5.972, 8.356, 8.982], [3.092, 10.142, 5.37], [4.138, 3.494, 8.63], [1.828, 3.323, 19.95], [1.09, 8.546, 21.678], [1.138, 10.297, 23.633], [7.757, 3.112, 16.29], [2.504, 10.295, 22.158], [1.666, 5.077, 15.087], [10.602, 3.118, 16.112], [7.753, 3.288, 22.176], [5.864, 8.882, 19.531], [6.342, 1.543, 21.688], [6.171, 5.141, 19.532], [5.102, 10.862, 19.143], [10.345, 5.039, 23.268], [2.061, 8.222, 17.872], [9.197, 10.293, 23.698], [1.139, 8.558, 19.515], [10.341, 10.122, 19.195], [8.864, 5.038, 21.89], [5.077, 6.963, 19.673], [7.753, 6.789, 22.176], [3.94, 10.293, 23.692], [9.199, 6.793, 23.698], [2.504, 3.294, 22.155], [9.969, 2.146, 18.512], [3.66, 7.007, 18.14], [7.657, 1.197, 17.939], [0.18, 3.715, 12.718], [7.756, 10.29, 22.172], [7.541, 3.404, 20.145], [4.634, 8.789, 17.911], [6.383, 3.289, 23.648], [6.338, 5.038, 21.69], [2.503, 6.795, 22.158], [3.619, 8.546, 21.874], [7.711, 6.442, 20.035], [8.868, 8.54, 21.884], [10.343, 8.541, 23.268], [6.58, 1.719, 19.585], [2.388, 6.723, 19.964], [6.339, 8.534, 21.689], [9.198, 3.288, 23.701], [10.345, 1.542, 23.267], [6.384, 6.787, 23.649], [3.999, 0.437, 17.314], [1.088, 5.044, 21.676], [8.662, 9.929, 18.194], [7.394, 8.378, 18.385], [7.212, 5.247, 17.801], [1.14, 3.294, 23.634], [0.977, 5.181, 19.579], [9.449, 8.324, 17.087], [5.086, 5.042, 23.27], [6.383, 10.291, 23.639], [10.011, 7.787, 15.251], [2.262, 10.246, 20.093], [3.622, 1.543, 21.872], [9.365, 0.546, 16.281], [5.086, 8.542, 23.27], [5.366, 8.681, 13.657], [9.995, 4.804, 18.296], [1.216, 1.407, 19.456], [3.618, 5.047, 21.874], [1.139, 6.793, 23.634], [8.7, 6.551, 18.277], [1.092, 1.548, 21.676], [5.088, 1.541, 23.268], [9.76, 5.946, 16.078], [4.63, 5.292, 17.721], [8.87, 1.541, 21.881], [5.721, 3.828, 16.809], [3.941, 3.294, 23.685], [3.941, 6.796, 23.689], [10.062, 5.183, 12.209], [6.952, 7.642, 15.781], [3.957, 7.416, 15.555], [0.683, 4.833, 16.43], [9.141, 2.166, 16.912], [9.13, 8.556, 13.697], [5.528, 3.247, 18.759], [5.586, 5.34, 15.225], [5.742, 7.062, 14.764], [10.302, 7.002, 19.513], [4.908, 2.024, 16.502], [9.334, 1.416, 12.415], [3.327, 9.998, 15.667], [1.924, 5.342, 17.696], [2.349, 1.282, 17.89], [7.538, 10.288, 20.034]]}, "run_times": ["melt and quench of 2 cells with the learned potential PET-MAD, 64 runs (160 atoms): 2,015 to 5,347 s each on 4 vCPUs (AMD EPYC, Intel Xeon).", "r²SCAN relaxation, 128 runs (160 atoms): 120 to 696 s each on 16 vCPUs (AMD EPYC, Intel Xeon).", "HSE06 single point, 4 runs (160 atoms): 704 to 788 s each on 16 vCPUs (AMD EPYC, Intel Xeon)."]}